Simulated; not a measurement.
{"formula": "K2Ca3Si3O10", "space_group": "C2/c", "property": "electric field gradients and quadrupole couplings", "method": {"name": "r²SCAN", "program": "dft", "known_error": "In our tests on 74 crystals, 83 quadrupole couplings of various elements lay typically 10% from the measured ones, and within 25% four times in five, though small ones can be far off."}, "notes": ["The gradients are for atoms at rest. Vzz is the tensor's principal value of largest size. A coupling is the size of eQVzz/h, for the isotope's tabulated quadrupole moment Q (Stone, IAEA, INDC(NDS)-0833, 2021). A site's number counts its element's sites in the structure's order.", "The remaining notes are on the crystal's structure and ground state.", "The gap in r²SCAN is typically 20 to 30% too narrow, by our tests."], "caution": "Some of these results are doubtful; see the notes after them.", "structure": {"cell": {"a": 10.35, "b": 10.584, "c": 9.818, "beta": 118.19}, "sites": [["K", "8f", 0.1462, 0.124, 0.0111], ["Ca", "4e", 0, 0.1309, 0.25], ["Ca", "8f", 0.1077, 0.3812, 0.4842], ["Si", "4e", 0, 0.6596, 0.25], ["Si", "8f", 0.2168, 0.1366, 0.7094], ["O", "8f", 0.0586, 0.4157, 0.9088], ["O", "8f", 0.1169, 0.3141, 0.2237], ["O", "8f", 0.1312, 0.2461, 0.7601], ["O", "8f", 0.1431, 0.1437, 0.52], ["O", "8f", 0.1893, 0.0022, 0.7697]], "relaxed_in": "r²SCAN", "starting_structure": "a calculated one from the Materials Project"}, "values": {"sites": {"K": {"Vzz_1e21_V_per_m2": -1.31, "asymmetry": 0.5, "Vzz_axis": "at 21° to its shortest bond (to O)", "isotope": "39K", "quadrupole_coupling_size_MHz": 1.91, "highest_NQR_line_MHz": 0.995}, "Ca1": {"Vzz_1e21_V_per_m2": 1.31, "asymmetry": 0.54, "isotope": "43Ca", "quadrupole_coupling_size_MHz": 1.29, "highest_NQR_line_MHz": 0.269}, "Ca2": {"Vzz_1e21_V_per_m2": 2.17, "asymmetry": 0.81, "isotope": "43Ca", "quadrupole_coupling_size_MHz": 2.15, "highest_NQR_line_MHz": 0.428}, "Si1": {"Vzz_1e21_V_per_m2": -4.62, "asymmetry": 0.63}, "Si2": {"Vzz_1e21_V_per_m2": 3.76, "asymmetry": 0.77}, "O1": {"Vzz_1e21_V_per_m2": 3.69, "asymmetry": 0.21, "isotope": "17O", "quadrupole_coupling_size_MHz": 2.28, "highest_NQR_line_MHz": 0.679}, "O2": {"Vzz_1e21_V_per_m2": 4.12, "asymmetry": 0.1, "isotope": "17O", "quadrupole_coupling_size_MHz": 2.55, "highest_NQR_line_MHz": 0.764}, "O3": {"Vzz_1e21_V_per_m2": 8.54, "asymmetry": 0.08, "isotope": "17O", "quadrupole_coupling_size_MHz": 5.28, "highest_NQR_line_MHz": 1.58}, "O4": {"Vzz_1e21_V_per_m2": 4.04, "asymmetry": 0.28, "isotope": "17O", "quadrupole_coupling_size_MHz": 2.5, "highest_NQR_line_MHz": 0.74}, "O5": {"Vzz_1e21_V_per_m2": 4.57, "asymmetry": 0.38, "isotope": "17O", "quadrupole_coupling_size_MHz": 2.83, "highest_NQR_line_MHz": 0.826}}}, "ground_state": {"method": "r²SCAN", "program": "dft", "energy_above_hull_meV_per_atom": 0, "magnetic_order": "none"}, "notes_on_the_results": {"notes": ["Where the asymmetry is near 1, Vzz's sign and axis say little."]}, "run_times": {"this_property": ["r²SCAN single point with electric field gradients (36 atoms, 100 k-points): 16 s on 16 vCPUs (AMD EPYC)."]}}